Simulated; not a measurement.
{"formula": "AcVAsO6", "space_group": "P312", "property": "relaxed structure and formation energy", "method": {"name": "r²SCAN+U (U = 1 eV on V)", "program": "dft", "known_error": "On oxides and halides with a U in our tests, it missed measured formation enthalpies by 0.03 eV per atom and volumes by 1% on average."}, "notes": ["A learned potential took the relaxation's first steps, and DFT finished it. No distortion of lower symmetry was looked for, except any that an order of spins or orbitals brings, so the crystal may be unstable against one.", "The values with spin–orbit coupling rest on a further run, with no atom moved and the spins started along c. All the others leave it out.", "The hull is built from a list of measured and predicted phases of these elements, in the same method. Most of those were relaxed by a learned potential and then loosely by DFT, which in a few left the potential's cell as it was.", "The energies of the metals with a U, and of O₂, F₂ and Cl₂, each have a shift that is fitted to measured formation enthalpies.", "The formation energy is relative to fcc Ac, V's fitted energy, black As (not its usual form) and O₂'s fitted energy.", "Our list of phases has no other structure of this formula, so none was compared.", "Actinium has no stable isotope, so this crystal is radioactive.", "Its gap is called direct or indirect in the zone of the magnetic cell, which is twice as large as the crystal's primitive cell and folds its bands.", "In our tests on six oxides and oxyhalides of Ti or V with one d electron, the gap in r²SCAN with a U was 0.1 to 0.7 eV too narrow in three, but about 0.8 too wide in the three whose measured gaps are only 0.1 to 0.2 eV.", "r²SCAN+U can choose the wrong magnetic order, or give one to a crystal that really has none.", "A U can give moments to a compound with one d electron that really has none, as it does the metal SrVO₃, and VO₂, whose ions really pair."], "caution": "Some of these results are doubtful; see the notes after them.", "values": {"formation_energy_eV_per_atom": -2.587, "energy_above_hull_meV_per_atom": 66, "band_gap_eV": 1.47, "gap_is_direct": false, "least_direct_gap_eV": 1.52, "density_g_per_cm3": 6.36, "volume_Å3_per_atom": 13.03, "magnetic_order": "antiferromagnetic", "kind_of_order_is_decided_in_this_method": true, "net_moment_μB_per_formula_unit": 0.0, "formation_energy_with_spin_orbit_eV_per_atom": -2.584, "band_gap_with_spin_orbit_eV": 1.46, "dimensions_of_bonding": 3, "is_polar": false, "nearest_neighbours_Å": {"As–O": 1.84, "V–O": 1.93, "Ac–O": 2.54}, "neighbours": {"Ac": "6 O at 2.54 Å [AcO₆ octahedron, angles 84 to 97°]", "V": "6 O at 1.93 Å [VO₆ octahedron, angles 76 to 101°]", "As": "6 O at 1.84 Å [AsO₆ octahedron, angles 81 to 101°]", "O": "1 As at 1.84 Å, 1 V at 1.93 Å (As–O–V 101°) and 1 Ac at 2.54 Å"}, "shortest_distances_of_other_pairs_Å": {"Ac–V": 3.95}, "lowest_mixture_of_other_formulas": [{"formula": "AcAsO4", "space_group": "P2_1/c", "share_of_atoms": 0.667, "formation_energy_eV_per_atom": -2.746, "structure_is_by_analogy": true}, {"formula": "VO2", "space_group": "P2_1/c", "share_of_atoms": 0.333, "formation_energy_eV_per_atom": -2.465, "structure_is_from": "our own calculations"}], "energy_above_that_mixture_meV_per_atom": 66}, "structure": {"cell": {"a": 5.042, "c": 5.326}, "sites": [["Ac", "1a", 0, 0, 0], ["V", "1d", "1/3", "2/3", 0.5], ["As", "1f", "2/3", "1/3", 0.5], ["O", "6l", 0.398, 0.0133, 0.3012]], "relaxed_in": "r²SCAN+U (U = 1 eV on V)", "before_relaxation": {"source": "a calculated one from the Alexandria database", "space_group": "P312", "cell": {"a": 5.114, "c": 5.351}, "sites": [["Ac", "1a", 0, 0, 0], ["V", "1d", "1/3", "2/3", 0.5], ["As", "1f", "2/3", "1/3", 0.5], ["O", "6l", 0.3948, 0.0132, 0.2992]]}}, "notes_on_the_results": {"notes": ["Through its 6 O, Ac shares corners with 6 V and 6 As. Through its 6 O, V shares edges with 3 As, and corners with 6 Ac. Through its 6 O, As shares edges with 3 V, and corners with 6 Ac.", "Occupations of the d shells' natural orbitals, out of 1 for each spin, with U = 1 eV on V: V, majority 0.97, 0.34 × 2, 0.21 × 2 and minority 0.31 × 2, 0.18 × 2, 0.09.", "The electrons with a U may settle in several states, and this is the lowest that a search found in this cell."]}, "run_times": {"relaxation_and_ground_state": ["The learned potential PET-OMat, first guess at the structure, which DFT may not use (9 atoms): 6 s on 4 vCPUs (Intel Xeon).", "r²SCAN+U single point, 11 runs: from 10 s (9 atoms, 4×4×4 k-mesh, light settings) to 2.0 min (9 atoms, 8×8×8 k-mesh, spin-polarised) on 4 vCPUs (Intel Xeon), summing to 8.3 min.", "r²SCAN+U single point, 2 runs (spin-polarised): 33 s (36 atoms, 16 k-points, light settings) and 77 s (18 atoms, 256 k-points) on 16 vCPUs (Intel Xeon).", "r²SCAN+U search for the lowest filling of the orbitals, 2 runs (spin-polarised, light settings): 18 s (18 atoms, 12 k-points) and 67 s (9 atoms, 3×3×3 k-mesh) on 4 vCPUs (Intel Xeon).", "r²SCAN+U relaxation (9 atoms, 81 k-points, spin-polarised, 6 steps): 2.1 min on 4 vCPUs (Intel Xeon).", "r²SCAN+U single point with band energies, 2 runs (18 atoms, 256 k-points, spin-polarised): 69 s (bands at 16 k-points) and 94 s (bands at 78 k-points) on 16 vCPUs (Intel Xeon).", "r²SCAN+U single point with band energies (18 atoms, 32 k-points, bands at 12 k-points, spin-polarised): 83 s on 4 vCPUs (Intel Xeon).", "r²SCAN+U+SOC single point with band energies (18 atoms, 32 k-points, bands at 12 k-points): 1.7 min on 16 vCPUs (Intel Xeon).", "Together these used 2.6 vCPU-hours."]}}